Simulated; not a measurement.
{"formula": "BeSnN2", "space_group": "Pna2_1", "property": "Seebeck coefficient against doping and temperature", "of": {"carriers": "electrons"}, "method": {"name": "Boltzmann equation at a constant relaxation time, on r²SCAN's bands with spin–orbit coupling", "program": "The DFT code and BoltzTraP2 26.3.1", "known_error": "In our only tests with gaps over 1 eV in r²SCAN, on three oxides and TiCoSb, whose gaps reach 2.2 eV, it fell short of all 14 measured coefficients, typically by a third."}, "notes": ["BoltzTraP2 interpolated the bands from 124 k-points that symmetry leaves distinct, and misses further points near the edges by about 1 meV.", "Each mass is that of one parabolic band with as many electrons and the same conductivity or Seebeck coefficient.", "The values without an axis are for grains of all orientations side by side.", "While one sign of carrier conducts, the coefficient depends on how the relaxation time changes with energy, and not on its length. The second set of values has scattering in proportion to the density of states, which in doped crystals missed measurements by more, nearly always falling short, and sometimes had the wrong sign.", "The highest power factor is sought among the dopings of 10¹⁷ to 10²¹ per cm³ that give the coefficient the carriers' own sign, and leave the Fermi level within 0.5 eV of the gap.", "Doping only moves the Fermi level in the static crystal's bands, which is crude at 10²¹ per cm³. Phonon drag and polarons are left out, and whether the crystal can be so doped or so heated isn't calculated.", "The remaining notes are on the crystal's structure and ground state.", "The gap in r²SCAN is typically 20 to 30% too narrow, by our tests."], "caution": "Some of these results are doubtful; see the notes after them.", "values": {"net_doping_per_cm3": [1e+18, 1e+19, 1e+20, 1e+21], "seebeck_coefficient_microvolt_per_K": {"300 K": [-306, -131, -36, null], "600 K": [-398, -209, -72, null], "900 K": [-455, -262, -104, null]}, "seebeck_coefficient_with_scattering_by_density_of_states_microvolt_per_K": {"300 K": [-254, -90, -14, null], "600 K": [-342, -157, -32, null], "900 K": [-394, -203, -52, null]}, "seebeck_coefficient_by_axis_microvolt_per_K": {"a": {"300 K": [-306, -130, -36, null], "600 K": [-398, -208, -71, null], "900 K": [-454, -261, -102, null]}, "b": {"300 K": [-306, -131, -36, null], "600 K": [-399, -210, -72, null], "900 K": [-456, -263, -105, null]}, "c": {"300 K": [-306, -131, -36, null], "600 K": [-399, -210, -72, null], "900 K": [-456, -262, -104, null]}}, "conductivity_over_relaxation_time_1e18_per_ohm_m_s": {"300 K": [0.12, 1.1, 8.8, null], "600 K": [0.11, 1.0, 8.6, null], "900 K": [0.099, 0.97, 8.3, null]}, "conductivity_over_relaxation_time_by_axis_1e18_per_ohm_m_s": {"a": {"300 K": [0.1, 1.0, 7.8, null], "600 K": [0.096, 0.93, 7.6, null], "900 K": [0.088, 0.86, 7.3, null]}, "b": {"300 K": [0.12, 1.2, 9.3, null], "600 K": [0.11, 1.1, 9.0, null], "900 K": [0.1, 1.0, 8.7, null]}, "c": {"300 K": [0.12, 1.2, 9.5, null], "600 K": [0.11, 1.1, 9.2, null], "900 K": [0.11, 1.0, 8.9, null]}}, "fermi_level_above_the_conduction_band_bottom_eV": {"300 K": [-0.02, 0.06, 0.29, null], "600 K": [-0.11, 0.03, 0.28, null], "900 K": [-0.22, -0.03, 0.26, null]}, "conductivity_mass_in_electron_masses": {"300 K": [0.24, 0.25, 0.32, null], "600 K": [0.26, 0.27, 0.33, null], "900 K": [0.28, 0.29, 0.34, null]}, "seebeck_mass_in_electron_masses": {"300 K": [0.23, 0.23, 0.26, null], "600 K": [0.24, 0.24, 0.27, null], "900 K": [0.25, 0.25, 0.27, null]}, "highest_power_factor_over_relaxation_time_1e10_W_per_m_K2_s": {"300 K": 1.9, "600 K": 5.2, "900 K": 9.3}, "doping_at_that_power_factor_per_cm3": {"300 K": 1e+19, "600 K": 3e+19, "900 K": 6e+19}, "seebeck_coefficient_at_that_power_factor_microvolt_per_K": {"300 K": -133, "600 K": -136, "900 K": -137}, "gap_of_these_bands_eV": 1.8}, "structure": {"cell": {"a": 5.502, "b": 6.236, "c": 5.101}, "sites": [["Be", "4a", 0.0747, 0.1244, 0], ["Sn", "4a", 0.1036, 0.6223, 0.0032], ["N", "4a", 0.0527, 0.1014, 0.6532], ["N", "4a", 0.1032, 0.6472, 0.5959]], "relaxed_in": "r²SCAN", "starting_structure": "a guess, made by putting other elements into another crystal's structure, and relaxing or resizing it with learned potentials"}, "ground_state": {"method": "r²SCAN", "program": "dft", "energy_above_hull_meV_per_atom": 57, "magnetic_order": "none"}, "notes_on_the_results": {"notes": ["The bands have a gap of 1.80 eV, against a gap of 1.80 eV without spin–orbit coupling.", "Within 0.3 eV of their bottom, the conduction bands have minima at Γ (one valley).", "A null Seebeck coefficient at one doping is where the Fermi level would lie over 0.5 eV beyond the gap, which wasn't calculated."]}, "run_times": {"this_property": ["r²SCAN+SOC single point with band energies, 3 runs (16 atoms, 54 k-points): from 14 s (bands at 34 k-points) to 20 s (bands at 60 k-points) on 16 vCPUs (AMD EPYC), summing to 51 s.", "BoltzTraP2, band interpolation and Boltzmann transport (16 atoms, 14 bands, 124 irreducible k-points): 6 s on 4 vCPUs (AMD EPYC).", "BoltzTraP2, band interpolation and search for valleys (16 atoms, 14 bands, 124 irreducible k-points): 3 s on 4 vCPUs (AMD EPYC).", "Together these used 14 vCPU-minutes."]}}